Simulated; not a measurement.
{"step": "AlCl3I* → AlCl3* + I*", "face": "D0₂₃-ZrAl₃(110)", "about": "Part of a network of reactions for the thermal atomic layer deposition of ZrAl3 on itself. The slab was cut from the crystal at rev-vdW-DF2's lattice (a = 4.007, c = 17.296 Å), and is 8.6 Å thick, with its lowest 57% of atoms held and Al outermost. In rev-vdW-DF2 it had the lowest surface energy of 26 endings of 5 low-index faces that aren't polar, each in its smallest cell, at chemical potentials midway between those of the film's equilibria with its two neighbouring solids. In rev-vdW-DF2's tests of this slab with Cl, CO and an adatom, a finer k-mesh than the energies' moved an energy of adsorption by up to 0.03 eV (1.9%), a wider cell (where the site was the same) by 0.01 eV (0.7%), and more held layers by 0.05 eV (3.6%), where the percentages are of those energies' mean size. The film is taken to be this form of the crystal, though it may grow in another, or be amorphous.", "method": "Plane-wave PAW DFT in our DFT code. rev-vdW-DF2 made the structures and vibrations, from starts that learned potentials proposed, and r²SCAN+rVV10, optB88-vdW and RPBE are single points on those structures. optB88-vdW is close kin to rev-vdW-DF2, so their agreement shows little, and RPBE has no dispersion, so it binds large fragments too weakly. A star marks what is adsorbed. Each fragment is alone in its cell on a clean face, where a film that grows is crowded and rough. Energies are electronic, with no zero-point energy unless they say so. The slab is Al66Zr18, with its lowest 48 atoms held, in a cell of 1.47 nm² by 25 Å, with a dipole correction. Its k-mesh is 2×2 shifted for structures and 3×3 shifted for energies, which are extrapolated from a Gaussian smearing of 0.2 eV. Each energy had a search for lower electronic states. rev-vdW-DF2's also tested for a magnet, and the other methods have spin only where it found one. Wavenumbers are with the slab held still, so by the reduced mass the stretch of a bond to one of its atoms is too low, by up to about half where that atom is much the lighter. Reactants and products are each at their lowest found, and apart, from runs that aren't among those timed here. For a metal complex that any cycle doses, a whole silane, H2, O2, O3 and N2O, that is only among the forms in which it lands from the gas. Atoms count as bonded within 1.22 times the sum of their covalent radii plus 0.1 Å, and hollows of different stacking aren't told apart.", "search": "The learned potential PET-MAD began 18 scans and 40 guesses with the bonds half made, and refined the lowest. Another learned potential climbed from 32 copies of the lowest tops. DFT tried 3 of the lowest paths, and a lower one may exist. Moves between sites and conformers are taken to be faster than the step. One calculator jumped between all these structures, which is the likely cause of any warning on its trajectory's energy.", "known_errors": ["Against 15 barriers of small molecules on Ru, Rh, Ir and NiAl, derived from measurements (three are those of functionals that match molecular beams, one of them RPBE), the mean absolute error was 0.41 eV (46% of the mean size) in rev-vdW-DF2, 0.50 (55%) in r²SCAN+rVV10, 0.35 (39%) in optB88-vdW and 0.16 (18%) in RPBE. On average rev-vdW-DF2 put the 7 from the gas 0.56 eV (77%) too low, the 5 splittings on the surface 0.29 eV (31%) too low and the 3 recombinations 0.28 eV (22%) too high. In rev-vdW-DF2, 29 differences between them of over 0.2 eV (0.87 on average) were 58% off, and 86% had the right sign. So rev-vdW-DF2 missed our pass mark (0.2 eV and 25%, with differences under 50% off and 85% right in sign). RPBE met it. Trends between faces are barely tested. No measured case had a halogen, a precursor or a large ligand, or was on Mo or a silicide.", "In all 26 whole reactions that were checked against tabulated enthalpies (of metal halides, carbonyls and RuO₄), all four methods put the way from the gaseous precursor to the film too far uphill, by a mean 1.6 to 1.9 eV a molecule (47% to 57% of the mean size). Their spread doesn't show this error, and how it's shared among the steps is unknown.", "A random 162 steps were searched again on PET-MAD alone, about three times as hard and from another seed. In rev-vdW-DF2 its top was over 0.1 eV lower (about 14% of a typical barrier) in 24, and that much higher in 11. Only 10 of the lower ones were converged saddles that lead to the products, and those were at most 0.5 eV lower.", "As a test of the program alone, VASP made r²SCAN+rVV10 single points on the same structures for 1099 steps of smaller fragments without spin. Its barriers differed from our DFT code's by a mean 0.004 eV (0.6% of their mean size), and by at most 0.03."], "outcome": "On the lowest proposed path DFT couldn't converge this step's saddle, so the barrier is only an estimate, which may be too high or too low. The top is no stationary point: DFT relaxed it with its reacting coordinates held where PET-MAD's path was highest, and with springs on any other bond within the adsorbate that was about to part. ", "reaction_energy_eV": {"rev-vdW-DF2": -1.15, "r²SCAN+rVV10": -1.2, "optB88-vdW": -1.02, "RPBE": -1.0, "range": "0.20 eV, 18% of their mean size (0.18 eV without RPBE)", "signs": "agree"}, "in_rev-vdW-DF2": {"apart": {"AlCl3I*": "Cl to 1 Al (×2)", "AlCl3*": "Al to 4 Al and 1 Zr; Cl to 1 Al (×2)", "I*": "I to 2 Al"}, "at_the_top": {"bonds_to_the_slab_Å": {"Al1–Zr(s)": [2.85], "Al1–Al(s)": [2.98, 2.98, 2.99, 2.99], "Cl2–Al(s)": [2.34], "Cl3–Al(s)": [2.27], "Cl4–Al(s)": [2.42], "I5–Al(s)": [2.73]}, "own_bonds_Å": {"Al1–Cl2": 2.43, "Al1–Cl3": 2.71, "Al1–Cl4": 2.35, "Al1–I5": 2.87}, "bader_charge_e": -2.05, "bader_charges_e": {"Al1": 1.19, "Cl2": -0.87, "Cl3": -0.84, "Cl4": -0.86, "I5": -0.67}, "work_function_eV": {"clean": 4.21, "with_it": 4.66}, "d_band_centre_of_the_bonded_atoms_when_clean_eV": 1.24, "largest_move_of_a_slab_atom_Å": 0.16, "wavenumbers_cm-1": "46i 37 47 67 91 110 121 143 147 176 186 205 258 264 320", "structure_Å": "Al1 0.00 0.00 1.39; Cl2 -2.31 0.06 2.12; Cl3 2.56 -0.02 2.28; Cl4 0.06 2.21 2.18; I5 0.09 -2.54 2.73; Zr(s) 0.15 -0.10 -1.46; Al(s) 2.62 -0.56 0.07; Al(s) 0.65 -2.58 0.05; Al(s) -2.50 0.42 -0.19; Al(s) -0.39 2.52 -0.17"}}, "notes": ["In rev-vdW-DF2, r²SCAN+rVV10, optB88-vdW, RPBE the top lies below the reactants or the products, so the barrier is at least the rise to the higher of those."], "run_times": ["a search for a fragment's poses with the learned potential PET-MAD (89 atoms): 917 s on 16 vCPUs (Intel Xeon).", "a search for a step's saddles with the learned potential PET-MAD (89 atoms): 1,447 s on 16 vCPUs (Intel Xeon).", "rev-vdW-DF2 search for a saddle and its ends in our DFT code, with the learned potential PET-MAD choosing the steps, 2 runs (89 atoms): 231 to 623 s each on 16 vCPUs (AMD EPYC).", "rev-vdW-DF2 relaxation of a slab in our DFT code (84 atoms): 34 s on 16 vCPUs (Intel Xeon).", "rev-vdW-DF2 single point on a slab in our DFT code, with a search for lower electronic states, 3 runs (84 to 89 atoms): 63 to 272 s each on 16 vCPUs (AMD EPYC, Intel Xeon).", "r²SCAN+rVV10 single point on a slab in our DFT code, with a search for lower electronic states, 2 runs (84 to 89 atoms): 99 to 119 s each on 16 vCPUs (AMD EPYC).", "optB88-vdW single point on a slab in our DFT code, with a search for lower electronic states, 2 runs (84 to 89 atoms): 38 to 56 s each on 16 vCPUs (AMD EPYC).", "RPBE single point on a slab in our DFT code, with a search for lower electronic states, 2 runs (84 to 89 atoms): 30 to 31 s each on 16 vCPUs (AMD EPYC).", "searches for saddles and their ends with a learned potential, and not DFT (89 atoms): 21 s on one shared H100.", "rev-vdW-DF2 force constants of an adsorbate by finite differences in our DFT code (89 atoms): 724 s on 16 vCPUs (Intel Xeon)."]}